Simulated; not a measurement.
{"material": "amorphous Ti₈₆La₁₄ oxide", "nominal_atomic_percent": {"La": 4.78, "O": 65.87, "Ti": 29.35}, "how_its_cells_were_made": "The learned potential PET-MAD-S 1.6 cooled 6 melts of about 99 atoms (starting temperature 2800 to 3200 K) at 62 to 71 K/ps, with its pressure corrected to DFT's, to 45% of their starting temperature, and then to 300 K in a few ps. VASP, in r²SCAN+rVV10 without spin, then relaxed each glass's atoms and volume at 0 K. Springs kept the hot anions from pairing. So fast a quench leaves more disorder than a real glass has, and the composition may really crystallise or unmix.", "cell": "Number 3 of 6. One cell's values scatter about the glass's.", "atoms_in_the_cell": {"La": 4, "O": 66, "Ti": 30}, "structure": {"method": "A learned potential's quench, last relaxed in r²SCAN+rVV10 by our DFT code.", "cubic_cell_side_angstrom": 10.548, "positions_angstrom": {"La": [[4.85, 6.72, 2.07], [3.44, 4.02, 8.18], [8.75, 10.06, 9.25], [8.8, 4.62, 2.94]], "O": [[3.87, 7.91, 0.21], [1.14, 4.16, 4.22], [6.77, 5.66, 3.99], [6.17, 8.95, 0.93], [5.91, 8.0, 8.73], [8.58, 1.8, 7.79], [4.51, 0.45, 7.05], [10.11, 8.65, 7.89], [0.5, 1.1, 1.77], [9.33, 3.33, 9.48], [0.85, 4.23, 1.43], [10.45, 6.46, 2.55], [10.43, 5.76, 7.42], [1.37, 7.57, 6.54], [9.56, 5.31, 5.14], [1.69, 0.81, 4.3], [3.23, 1.6, 8.96], [0.43, 0.82, 9.13], [10.53, 2.86, 6.48], [3.9, 7.98, 7.22], [5.81, 2.83, 2.24], [6.34, 8.4, 3.5], [4.54, 0.61, 4.49], [2.45, 6.21, 8.69], [2.53, 2.32, 6.12], [5.65, 5.75, 6.24], [7.81, 3.8, 6.54], [7.11, 0.98, 5.52], [1.16, 3.62, 9.04], [1.75, 6.65, 4.26], [8.48, 2.53, 1.76], [4.02, 3.66, 0.0], [6.55, 0.02, 8.46], [9.8, 2.0, 4.13], [7.5, 3.05, 4.3], [1.83, 10.32, 7.13], [9.72, 0.25, 6.15], [4.44, 7.23, 4.43], [0.26, 6.32, 9.99], [9.01, 5.19, 0.66], [5.18, 0.9, 0.37], [7.68, 5.16, 8.54], [4.16, 9.86, 9.19], [6.95, 2.21, 9.95], [8.46, 7.73, 2.14], [8.2, 0.18, 0.92], [3.1, 1.78, 2.17], [8.26, 7.65, 9.79], [2.61, 5.39, 6.24], [3.1, 9.2, 5.11], [10.45, 8.57, 0.61], [1.34, 9.08, 2.6], [5.9, 8.92, 5.85], [9.13, 9.91, 3.11], [5.04, 3.16, 4.94], [10.21, 8.36, 4.86], [3.48, 4.77, 2.6], [2.45, 10.21, 0.53], [4.0, 9.47, 2.43], [2.28, 6.82, 1.57], [7.92, 7.09, 6.3], [6.48, 6.02, 0.64], [6.68, 0.53, 2.83], [5.66, 2.85, 8.02], [4.91, 5.78, 9.03], [1.81, 8.6, 9.3]], "Ti": [[6.32, 4.3, 5.28], [9.29, 7.02, 0.57], [0.22, 9.38, 6.35], [3.11, 7.2, 5.72], [10.26, 8.29, 3.11], [8.73, 5.57, 6.78], [6.9, 1.69, 1.17], [1.73, 8.42, 0.74], [3.92, 7.3, 8.99], [1.04, 2.49, 4.99], [4.68, 9.33, 4.16], [1.67, 5.47, 2.63], [0.05, 4.5, 10.38], [5.4, 9.36, 7.55], [7.5, 3.24, 8.48], [4.06, 3.25, 1.66], [5.22, 1.26, 8.99], [6.39, 7.12, 5.25], [9.44, 1.08, 2.46], [0.88, 5.67, 5.56], [6.08, 1.74, 4.16], [10.49, 2.42, 8.34], [0.89, 7.21, 8.37], [6.69, 6.44, 9.51], [3.11, 0.57, 5.87], [7.43, 9.3, 2.26], [2.24, 0.09, 9.03], [2.05, 0.38, 2.45], [8.63, 1.88, 5.77], [4.55, 9.71, 0.59]]}}, "density": {"method": "The volume that VASP's r²SCAN+rVV10 gave after the learned potential's quench.", "known_error": "It was 4% from the measured density (root mean square) in 45 oxide glasses and dense films.", "g_per_cm3": 4.31}, "thermal_conductivity": {"method": "Calculated by the harmonic theory of Allen and Feldman, in r²SCAN+rVV10 without spin, by our plane-wave PAW DFT code. That relaxed the cell's atoms again at its volume, to 0.003 eV/Å, and found its force constants by perturbation theory, at 500 eV and Γ. They were interpolated to 4×4×4 wavevectors, with the long-ranged forces of the Born charges. A mode's diffusivity sums its couplings to the others by the heat flux, and we gave that sum's delta function a Gaussian's standard deviation of 1.2 meV, which is four spacings of the lower half of the modes. The modes have Bose–Einstein statistics, and the structure is frozen at every temperature. Anharmonicity, the long free paths of sound waves, any electrons' heat and a film's interfaces are left out.", "known_error": "It usually reads low, and it failed its check on films. For about 55 bulk oxide glasses at room temperature, it gave a median 0.8 of the measured value, and 0.65 to 1.1 for eight in ten. About a quarter of those were measured as diffusivities, which we multiplied by our own heat capacities. For 19 oxide and nitride films the median was 0.8 too, but that range was 0.5 to 1.6, and it predicted the changes between one laboratory's films no better than assuming none. In–Zn and In–Ga–Zn oxides read 0.45 to 0.75, and no oxide of Hf or Zr could be checked. Other temperatures are nearly unchecked, and the cold values can be much lower still, as Si₃N₄'s was at 100 K.", "at_300_k_w_per_m_k": 1.06, "along_x_y_and_z_at_300_k_w_per_m_k": [1.08, 1.05, 1.05], "by_temperature_w_per_m_k": {"100 K": 0.471, "150 K": 0.692, "200 K": 0.856, "250 K": 0.974, "300 K": 1.06, "400 K": 1.16, "500 K": 1.22, "600 K": 1.26}}, "dielectric_response": {"method": "Perturbation theory in r²SCAN+rVV10 by our DFT code, on a shifted 2×2×2 mesh, with the ions' part from the harmonic modes at Γ. One soft mode can dominate that part in a cell.", "known_error": "These weren't themselves checked against measurements. In 356 oxide cells both constants were a median 2% above those of a method in VASP, whose static constant erred by about 25% against measured oxides. That one was 1.6 to 1.8 times too high for five of nine films with much La or Zr, and only 0.4 to 0.6 of the four highest measured constants, those of Nb₂O₅, SrTa₂O₆, LaLuO₃ and a bismuth borate.", "electronic_dielectric_constant": 5.37, "static_dielectric_constant": 30.9, "mean_born_charges_e": {"La": 4.73, "O": -2.63, "Ti": 5.16}}, "run_times": ["r²SCAN+rVV10 relaxation, perturbation theory with a field and Allen–Feldman sums in our DFT code (100 atoms): 563 s on 16 vCPUs (AMD EPYC)."]}